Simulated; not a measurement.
{"formula": "K2AgAuTe2", "space_group": "P-6m2", "property": "band gap", "method": {"name": "HSE06, without phonons or spin–orbit coupling, but for the values that name the coupling", "program": "dft", "known_error": "In our tests on 80 compounds of Cu or Ag, HSE06 missed the measured gap by 0.35 eV on average, and was usually too narrow."}, "notes": ["The change that spin–orbit coupling makes to the gap is from HSE06 made self-consistent with it.", "The remaining notes are on the crystal's structure and ground state.", "r²SCAN+rVV10 puts Cu's and Ag's filled d levels too high, so such a compound's gap is typically 0.6 to 1.1 eV too narrow, and can close."], "caution": "Some of these results are doubtful; see the notes after them.", "structure": {"cell": {"a": 4.73, "c": 9.45}, "sites": [["K", "2g", 0, 0, 0.2504], ["Ag", "1c", "1/3", "2/3", 0], ["Au", "1f", "2/3", "1/3", 0.5], ["Te", "1d", "1/3", "2/3", 0.5], ["Te", "1e", "2/3", "1/3", 0]], "relaxed_in": "r²SCAN+rVV10", "starting_structure": "a calculated one from the Open Quantum Materials Database"}, "values": {"band_gap_eV": 0.18, "gap_type": "direct", "valence_top_at": "Γ", "conduction_bottom_at": "Γ", "least_direct_gap_eV": 0.18, "band_gap_with_spin_orbit_eV": 0.0}, "ground_state": {"method": "r²SCAN+rVV10", "program": "dft", "energy_above_hull_meV_per_atom": 2, "band_gap_eV": 0.0, "band_gap_with_spin_orbit_eV": 0.0, "magnetic_order": "none"}, "notes_on_the_results": {"notes": ["With the coupling, any gap is under 0.05 eV."]}, "run_times": {"this_property": ["HSE06 single point with band energies, 3 runs (6 atoms, 108 k-points): from 14 s (bands at 2 k-points) to 34 s (bands at 3 k-points) on 16 vCPUs, summing to 66 s.", "HSE06 single point (6 atoms, 108 k-points): 8 s on 16 vCPUs (AMD EPYC).", "HSE06+SOC single point with band energies (6 atoms, 108 k-points, bands at 2 k-points): 7.2 min on 16 vCPUs (Intel Xeon).", "Together these used 2.3 vCPU-hours."]}}